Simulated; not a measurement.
{"formula": "MoO2(TeO3)", "space_group": "Cc", "property": "orbital make-up of the electronic states", "method": {"name": "r²SCAN, with Löwdin's projections of the states", "program": "our DFT code", "known_error": "In our tests on 61 crystals, our DFT code and VASP agreed within 0.05 eV on a centre and 1 point on a share nine times in ten, but another choice of orbitals often changes a share by 10 to 60% of itself, and typically moves a centre by 0.1 eV, or by 0.3 for an early metal's d and 0.7 for a metal's p."}, "notes": ["Our DFT code projects the states on free atoms' orbitals, made orthogonal by Löwdin's method, and our own script averages over energy, so counts and shares are approximate.", "A shell's centre is the mean energy of the middle 80% of its filled states, over all its element's atoms, and its marks are the means around their 10% and 90% points. Its count includes its share of the bonds, so a formally empty shell has one too.", "What a shell has below the lowest energy that is counted, as in the 2s bands of N, O and F, is left out, so its count can be short.", "Energies are from the valence-band top, and states are counted down to −12 eV, or −17 for Te 5s. A shell may have gaps between its marks, so its centre is a mean and needn't be a level. Weight in a distant band can pull a mark far out, and the centre too.", "The shares of the highest filled and the lowest empty state are means over any states that are degenerate with them. Those within 0.3 eV can differ, since a flatter band nearby can outweigh that state.", "The rest of the states lies in shells that aren't named, such as most elements' outer s, or in no orbital, as between the atoms. Most metals' empty p shells aren't projected on, so their neighbours' counts and shares take in part of that weight.", "These states are calculated without spin–orbit coupling, which would split Te 5p.", "The remaining notes are on the crystal's structure and ground state.", "The gap in r²SCAN is typically 20 to 30% too narrow, by our tests."], "structure": {"cell": {"a": 8.548, "b": 6.624, "c": 7.639, "beta": 111.62}, "sites": [["Mo", "4a", 0, 0.0122, 0], ["Te", "4a", 0.021, 0.465, 0.3025], ["O", "4a", 0.0216, 0.2882, 0.1049], ["O", "4a", 0.2113, 0.036, 0.608], ["O", "4a", 0.2498, 0.4433, 0.4473], ["O", "4a", 0.4459, 0.2263, 0.941], ["O", "4a", 0.4844, 0.4226, 0.2736]], "relaxed_in": "r²SCAN", "starting_structure": "a calculated one from the Alexandria database"}, "values": {"filled_shells": {"Mo 4d": {"electrons_per_atom": 3.4, "centre_eV": -4.42, "lower_mark_eV": -6.2, "upper_mark_eV": -2.3}, "Te 5s": {"electrons_per_atom": 1.4, "centre_eV": -7.66, "lower_mark_eV": -10.0, "upper_mark_eV": -0.6}, "Te 5p": {"electrons_per_atom": 1.8, "centre_eV": -4.28, "lower_mark_eV": -6.2, "upper_mark_eV": -1.1}, "O 2p": {"electrons_per_atom": 4.8, "centre_eV": -2.69, "lower_mark_eV": -5.7, "upper_mark_eV": -0.7}}, "shares_within_0.3_eV_of_the_valence_band_top_percent": {"O 2p": 78, "Te 5s": 9, "Te 5p": 6, "Mo 4d": 3, "the rest": 3}, "shares_within_0.3_eV_of_the_conduction_band_bottom_percent": {"Mo 4d": 62, "O 2p": 29, "Te 5p": 5, "Te 5s": 1, "the rest": 4}, "shares_of_the_highest_filled_state_percent": {"O 2p": 73, "Te 5p": 12, "Te 5s": 12, "Mo 4d": 1, "the rest": 3}, "shares_of_the_lowest_empty_state_percent": {"Mo 4d": 65, "O 2p": 26, "Te 5p": 5, "the rest": 4}}, "ground_state": {"method": "r²SCAN", "program": "our DFT code", "energy_above_hull_meV_per_atom": 47, "magnetic_order": "none"}, "run_times": {"this_property": ["Our DFT code, r²SCAN single point with density of states (14 atoms, 100 k-points, 968-point k-mesh for the density of states): 67 s on 16 vCPUs (Intel Xeon)."]}}